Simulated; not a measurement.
{"formula": "Rb2NaNp3S8", "space_group": "Pc", "property": "electric field gradients and quadrupole couplings", "method": {"name": "r²SCAN+rVV10", "program": "dft", "known_error": "In our tests on 74 crystals, none a known magnet or with a U, 83 quadrupole couplings lay typically 10% from the measured ones, but small ones can be far off, and in four salts with nearly degenerate d orbitals Fe's Mössbauer splittings were mostly 1.6 to 3 times too large."}, "notes": ["The gradients are for atoms at rest. Vzz is the tensor's principal value of largest size. A coupling is the size of eQVzz/h, for the isotope's tabulated quadrupole moment Q (Stone, IAEA, INDC(NDS)-0833, 2021). A site's number counts its element's sites in the structure's order.", "Spin–orbit coupling is left out, which can move the gradients at and beside Np. In our tests it moved some heavy elements' by next to nothing, and Bi's in Bi₂Se₃ by over half.", "The gradients are those of the magnetic state, whose order, uneven filling of the orbitals or slight distortion can give a site a gradient or an asymmetry that the structure's symmetry forbids. Where it makes a site's atoms differ, the largest is given. An NQR line leaves out the hyperfine field of that order, which would split it.", "The remaining notes are on the crystal's structure and ground state.", "A partly filled 5f shell has several states in r²SCAN, and a calculation can end in one that is up to 0.1 eV per atom above the lowest, with another gap and another ranking of the magnetic orders. An order of the 5f electrons can distort a crystal far more here than it really does: in our tests it strained a cubic one by 3.5%.", "The ground state's moments on neptunium are the spins alone, without the orbital moments that spin–orbit coupling brings. The real moments on neptunium, and their order, may be quite different, or they may vanish.", "r²SCAN puts the filled 5f levels of neptunium too high and the empty ones too low, so the real gap may be much wider than r²SCAN's.", "r²SCAN+rVV10 can choose the wrong magnetic order, or give one to a crystal that really has none."], "caution": "Some of these results are doubtful; see the notes after them.", "values": {"sites": {"Rb1": {"Vzz_1e21_V_per_m2": -4.88, "asymmetry": 0.11, "isotope": "87Rb", "quadrupole_coupling_size_MHz": 15.8, "highest_NQR_line_MHz": 7.9}, "Rb2": {"Vzz_1e21_V_per_m2": -3.52, "asymmetry": 0.34, "isotope": "87Rb", "quadrupole_coupling_size_MHz": 11.4, "highest_NQR_line_MHz": 5.79}, "Na": {"Vzz_1e21_V_per_m2": 0.47, "asymmetry": 0.16, "Vzz_axis": "at 67° to its shortest bond (to S)", "isotope": "23Na", "quadrupole_coupling_size_MHz": 1.19, "highest_NQR_line_MHz": 0.598}, "Np1": {"Vzz_1e21_V_per_m2": null}, "Np2": {"Vzz_1e21_V_per_m2": null}, "Np3": {"Vzz_1e21_V_per_m2": null}, "S1": {"Vzz_1e21_V_per_m2": 1.58, "asymmetry": 0.19, "isotope": "33S", "quadrupole_coupling_size_MHz": 2.65, "highest_NQR_line_MHz": 1.33}, "S2": {"Vzz_1e21_V_per_m2": -1.18, "asymmetry": 0.45, "isotope": "33S", "quadrupole_coupling_size_MHz": 1.97, "highest_NQR_line_MHz": 1.02}, "S3": {"Vzz_1e21_V_per_m2": 1.59, "asymmetry": 0.85, "isotope": "33S", "quadrupole_coupling_size_MHz": 2.67, "highest_NQR_line_MHz": 1.49}, "S4": {"Vzz_1e21_V_per_m2": -1.87, "asymmetry": 1.0, "isotope": "33S", "quadrupole_coupling_size_MHz": 3.15, "highest_NQR_line_MHz": 1.81}, "S5": {"Vzz_1e21_V_per_m2": 1.66, "asymmetry": 0.92, "isotope": "33S", "quadrupole_coupling_size_MHz": 2.78, "highest_NQR_line_MHz": 1.57}, "S6": {"Vzz_1e21_V_per_m2": -1.91, "asymmetry": 0.57, "isotope": "33S", "quadrupole_coupling_size_MHz": 3.21, "highest_NQR_line_MHz": 1.69}, "S7": {"Vzz_1e21_V_per_m2": -1.52, "asymmetry": 0.38, "isotope": "33S", "quadrupole_coupling_size_MHz": 2.55, "highest_NQR_line_MHz": 1.3}, "S8": {"Vzz_1e21_V_per_m2": 1.0, "asymmetry": 0.76, "isotope": "33S", "quadrupole_coupling_size_MHz": 1.68, "highest_NQR_line_MHz": 0.918}}}, "structure": {"cell": {"a": 8.088, "b": 8.027, "c": 13.892, "beta": 106.55}, "sites": [["Rb", "2a", 0, 0.2484, 0], ["Rb", "2a", 0.0046, 0.2514, 0.3394], ["Na", "2a", 0.5117, 0.2517, 0.421], ["Np", "2a", 0.4887, 0.2476, 0.9145], ["Np", "2a", 0.4963, 0.0031, 0.6671], ["Np", "2a", 0.4965, 0.4982, 0.6673], ["S", "2a", 0.3092, 0.2532, 0.7173], ["S", "2a", 0.3128, 0.0086, 0.9742], ["S", "2a", 0.3148, 0.4877, 0.978], ["S", "2a", 0.3175, 0.2574, 0.2105], ["S", "2a", 0.6783, 0.2597, 0.6295], ["S", "2a", 0.6781, 0.4815, 0.8555], ["S", "2a", 0.6795, 0.0149, 0.8588], ["S", "2a", 0.6809, 0.2516, 0.1141]], "relaxed_in": "r²SCAN+rVV10", "starting_structure": "a calculated one from the Alexandria database"}, "ground_state": {"method": "r²SCAN+rVV10", "program": "dft", "energy_above_hull_meV_per_atom": 83, "magnetic_order": "ferromagnetic", "kind_of_order_is_decided_in_this_method": false}, "notes_on_the_results": {"notes": ["In 10²¹ V/m², Vzz comes out as +23.5 (asymmetry 0.44) at Np1, +23.0 (asymmetry 0.47) at Np2 and +20.6 (asymmetry 0.45) at Np3. That isn't given as a value, since the f shell may be partly filled, and this calculation can't be relied on for which of its orbitals are filled.", "Where the asymmetry is near 1, Vzz's sign and axis say little.", "The remaining notes are on the crystal's structure and ground state.", "The crystal's relaxation began in space group R3m with 14 atoms in the primitive cell, and didn't keep that symmetry.", "The magnetic order is undecided, since an order that lay near or below parallel spins in rougher runs has no final run on this structure."]}, "run_times": {"this_property": ["r²SCAN+rVV10 single point with electric field gradients (28 atoms, 48 k-points, spin-polarised): 20 min on 16 vCPUs (AMD EPYC)."]}}